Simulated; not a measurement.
{"formula": "ZrRu", "space_group": "Pm-3m", "property": "Seebeck coefficient against doping and temperature", "of": {"carriers": "holes"}, "method": {"name": "Boltzmann equation at a constant relaxation time, on HSE06's bands with spin–orbit coupling, as our own script fitted them to its levels and r²SCAN's", "program": "The DFT code and BoltzTraP2 26.3.1", "known_error": "In our tests on five undoped semimetals at 300 K, it had the wrong sign in two, and missed the measured coefficients by 8 to 79 μV/K, while it gave another, Fe₂VAl, a false gap of about 1 eV. In later tests with the DFT code on ScAs and WSi₂, whose bands overlap by over 1 eV, it had the right signs, and missed their small coefficients by up to 7 μV/K. Our only test on a doped crystal whose bands overlap by over 0.1 eV in r²SCAN was Cu₃SbSe₄, which is really a semiconductor, and there it missed measured coefficients by up to 370 μV/K."}, "notes": ["Each mass is that of one parabolic band with as many holes and the same conductivity or Seebeck coefficient. Those are of the holes alone, and count the undoped crystal's own among them.", "While one sign of carrier conducts, the coefficient depends on how the relaxation time changes with energy, and not on its length. The second set of values has scattering in proportion to the density of states, which in doped crystals missed measurements by more, nearly always falling short, and sometimes had the wrong sign. Among undoped semimetals it had the measured sign in CoSi, NbP, NbAs, TaAs and ScAs, but on r²SCAN's bands not in Fe₂VAl.", "Doping only moves the Fermi level in the static crystal's bands, which is crude at 10²¹ per cm³. Phonon drag and polarons are left out, and whether the crystal can be so doped or so heated isn't calculated."], "caution": "Some of these results are doubtful; see the notes after them.", "structure": {"cell": {"a": 3.259}, "sites": [["Zr", "1a", 0, 0, 0], ["Ru", "1b", 0.5, 0.5, 0.5]], "relaxed_in": "r²SCAN", "starting_structure": "a measured one from the Crystallography Open Database"}, "values": {"net_doping_per_cm3": [1e+18, 1e+19, 1e+20, 1e+21], "seebeck_coefficient_microvolt_per_K": {"300 K": [5, 5, 5, 4], "600 K": [9, 9, 9, 8], "900 K": [12, 12, 12, 11]}, "seebeck_coefficient_with_scattering_by_density_of_states_microvolt_per_K": {"300 K": [6, 6, 6, 4], "600 K": [10, 10, 10, 7], "900 K": [14, 14, 13, 10]}, "conductivity_over_relaxation_time_1e18_per_ohm_m_s": {"300 K": [460, 460, 460, 490], "600 K": [460, 460, 460, 490], "900 K": [460, 460, 460, 490]}, "undoped_seebeck_coefficient_microvolt_per_K": {"300 K": 5, "600 K": 9, "900 K": 12}, "undoped_seebeck_coefficient_with_scattering_by_density_of_states_microvolt_per_K": {"300 K": 6, "600 K": 10, "900 K": 14}, "undoped_conductivity_over_relaxation_time_1e18_per_ohm_m_s": {"300 K": 460, "600 K": 460, "900 K": 460}, "undoped_carriers_of_each_sign_per_cm3": {"300 K": 2.6e+21, "600 K": 2.6e+21, "900 K": 2.6e+21}, "fermi_level_below_the_valence_band_top_eV": {"300 K": [1.09, 1.09, 1.1, 1.19], "600 K": [1.09, 1.09, 1.1, 1.19], "900 K": [1.09, 1.09, 1.1, 1.19]}, "conductivity_mass_in_electron_masses": {"300 K": [0.25, 0.25, 0.25, 0.25], "600 K": [0.25, 0.25, 0.25, 0.26], "900 K": [0.25, 0.25, 0.25, 0.26]}, "seebeck_mass_in_electron_masses": {"300 K": [0.87, 0.87, 0.85, 0.73], "600 K": [0.82, 0.82, 0.81, 0.74], "900 K": [0.78, 0.78, 0.78, 0.74]}, "highest_power_factor_over_relaxation_time_1e10_W_per_m_K2_s": {"300 K": 1.2, "600 K": 3.6, "900 K": 6.2}, "doping_at_that_power_factor_per_cm3": {"300 K": 1e+17, "600 K": 1e+17, "900 K": 3e+20}, "seebeck_coefficient_at_that_power_factor_microvolt_per_K": {"300 K": 5, "600 K": 9, "900 K": 11}, "overlap_of_these_bands_eV": 2.05}, "ground_state": {"method": "r²SCAN", "program": "dft", "energy_above_hull_meV_per_atom": 0, "magnetic_order": "none"}, "notes_on_the_results": {"notes": ["The bands are r²SCAN's, corrected by a fit to HSE06's own levels at 107 k-points. Near the edges the fit misses a point that is left out of it by about 30 meV, on average.", "The bands have an overlap of 2.05 eV, against an overlap of 1.77 eV in r²SCAN with spin–orbit coupling. A narrow gap or an overlap can change much with the method, and these results with it.", "Within 0.3 eV of their top, the valence bands have maxima at M (3 valleys). Near the valence band's top the fit misses one of HSE06's own levels by 92 meV, so a valley there may be only the fit's, and the holes' masses and coefficients may be well off. Valleys with a barrier of under 15 meV between them count as one.", "BoltzTraP2 interpolated the bands from 746 k-points that symmetry leaves distinct, and misses further points in and around the overlap by about 4 meV.", "If the real crystal has a gap, even HSE06 may leave it too narrow or closed, since the structure was relaxed without one, which can move the bonds that set it.", "The undoped crystal's own electrons and holes change the coefficient by 10 μV/K or more up to 10²⁰ per cm³ at 300 K, up to 10²¹ at 600 K and up to 10²¹ at 900 K, and the second set's often at heavier doping and lower temperature too. Those values hang on the overlap, and on giving electrons and holes the same relaxation time.", "The undoped values hang on the overlap, and the coefficient above all on the assumption that electrons and holes have the same relaxation time.", "The highest power factor is sought among the dopings of 10¹⁷ to 10²¹ per cm³ that give the coefficient the carriers' own sign, and leave the Fermi level within 0.5 eV of the overlap. At 300 and 600 K it is still rising at one of those limits. At 300, 600 and 900 K its coefficient is under 100 μV/K in size, so the carriers' own conduction of heat would leave a poor thermoelectric."]}, "run_times": {"this_property": ["r²SCAN+SOC single point with band energies, 8 runs (2 atoms, 1,458 k-points): from 8 s (bands at 19 k-points) to 17 s (bands at 251 k-points) on 4 vCPUs (AMD EPYC), summing to 92 s.", "Gaussian-process model of a hybrid's correction to the bands, 5 runs: 2 to 3 s each on 4 vCPUs (AMD EPYC), summing to 14 s.", "HSE06+SOC single point with band energies, 4 runs (2 atoms, 256 k-points, light settings): from 2.6 min (bands at 20 k-points) to 4.2 min (bands at 28 k-points) on 16 vCPUs (AMD EPYC), summing to 13 min.", "BoltzTraP2, band interpolation and Boltzmann transport (2 atoms, 6 bands, 746 irreducible k-points): 74 s on 4 vCPUs (AMD EPYC).", "BoltzTraP2, band interpolation and search for valleys (2 atoms, 6 bands, 746 irreducible k-points): 72 s on 4 vCPUs (AMD EPYC).", "Together these used 3.8 vCPU-hours."]}}